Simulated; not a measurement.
{"step": "SiCl2N(CH3)2* → N(CH3)2* + SiCl2*", "face": "ZrSi₂(021)", "about": "Part of a network of reactions for the thermal atomic layer deposition of ZrSi2 on itself. The slab was cut from the crystal at rev-vdW-DF2's lattice (a = 3.698, b = 14.789, c = 3.674 Å), and is 8.9 Å thick, with its lowest 56% of atoms held and Si outermost. In rev-vdW-DF2 it had the lowest surface energy, by only 2.8%, of 36 endings of 9 low-index faces that aren't polar, each in its smallest cell, at chemical potentials midway between those of the film's equilibria with its two neighbouring solids. In rev-vdW-DF2's tests of this slab with Cl, CO and an adatom, a finer k-mesh than the energies' moved an energy of adsorption by up to 0.02 eV (1.3%), a wider cell (where the site was the same) by 0.03 eV (2.3%), and more held layers by 0.10 eV (7.1%), where the percentages are of those energies' mean size. By rev-vdW-DF2's static energies this ending would take up more Si even at the film's Si-poor limit, so a lone fragment here binds to a face that would probably be partly covered.", "method": "Plane-wave PAW DFT in our DFT code. rev-vdW-DF2 made the structures and vibrations, from starts that learned potentials proposed, and r²SCAN+rVV10, optB88-vdW and RPBE are single points on those structures. optB88-vdW is close kin to rev-vdW-DF2, so their agreement shows little, and RPBE has no dispersion, so it binds large fragments too weakly. A star marks what is adsorbed. Each fragment is alone in its cell on a clean face, where a film that grows is crowded and rough. Energies are electronic, with no zero-point energy unless they say so. The slab is Zr18Si36, with its lowest 30 atoms held, in a cell of 0.92 nm² by 25 Å, with a dipole correction. Its k-mesh is 2×2 shifted for structures and 3×3 for energies, which are extrapolated from a Gaussian smearing of 0.2 eV. Each energy had a search for lower electronic states. rev-vdW-DF2's also tested for a magnet, and the other methods have spin only where it found one. Wavenumbers are with the slab held still, so by the reduced mass the stretch of a bond to one of its atoms is too low, by up to about half where that atom is much the lighter. Reactants and products are each at their lowest found, and apart, from runs that aren't among those timed here. Atoms count as bonded within 1.22 times the sum of their covalent radii plus 0.1 Å, and hollows of different stacking aren't told apart.", "search": "The learned potential PET-MAD began 18 scans and 40 guesses with the bonds half made, and refined the lowest, which it also tried at 24 other places. Another learned potential climbed from 32 copies of the lowest tops. DFT tried 3 of the lowest paths, and a lower one may exist. Moves between sites and conformers are taken to be faster than the step. One calculator jumped between all these structures, which is the likely cause of any warning on its trajectory's energy.", "known_errors": ["Against 15 barriers of small molecules on Ru, Rh, Ir and NiAl, derived from measurements (three are those of functionals that match molecular beams, one of them RPBE), the mean absolute error was 0.41 eV (46% of the mean size) in rev-vdW-DF2, 0.50 (55%) in r²SCAN+rVV10, 0.35 (39%) in optB88-vdW and 0.16 (18%) in RPBE. On average rev-vdW-DF2 put the 7 from the gas 0.56 eV (77%) too low, the 5 splittings on the surface 0.29 eV (31%) too low and the 3 recombinations 0.28 eV (22%) too high. In rev-vdW-DF2, 29 differences between them of over 0.2 eV (0.87 on average) were 58% off, and 86% had the right sign. So rev-vdW-DF2 missed our pass mark (0.2 eV and 25%, with differences under 50% off and 85% right in sign). RPBE met it. Trends between faces are barely tested. No measured case had a halogen, a precursor or a large ligand, or was on Mo or a silicide.", "A random 162 steps were searched again on PET-MAD alone, about three times as hard and from another seed. In rev-vdW-DF2 its top was over 0.1 eV lower (about 14% of a typical barrier) in 24, and that much higher in 11. Only 10 of the lower ones were converged saddles that lead to the products, and those were at most 0.5 eV lower.", "As a test of the program alone, VASP made r²SCAN+rVV10 single points on the same structures for 1099 steps of smaller fragments without spin. Its barriers differed from our DFT code's by a mean 0.004 eV (0.6% of their mean size), and by at most 0.03."], "outcome": "The top is a saddle that was converged on DFT's forces, with a negative curvature along its mode. DFT relaxations from its two sides gave the structures before and after it. Those could stop at 0.05 eV/Å, so either may be a shelf and no true minimum.", "top_above_the_reactants_eV": {"rev-vdW-DF2": 0.55, "r²SCAN+rVV10": 0.74, "optB88-vdW": 0.61, "RPBE": 0.71, "range": "0.19 eV, 29% of their mean size (0.19 eV without RPBE)"}, "reaction_energy_eV": {"rev-vdW-DF2": -0.55, "r²SCAN+rVV10": -0.58, "optB88-vdW": -0.44, "RPBE": -0.44, "range": "0.14 eV, 28% of their mean size (0.14 eV without RPBE)", "signs": "agree"}, "rates": {"about": "By transition-state theory, at kT/h over the highest in free energy of the top and the two sides, with no tunnelling, diffusion or count of equivalent paths. Where two fragments meet, a constant is per site, and is to be multiplied by both coverages. The adsorbate's atoms vibrate harmonically on a rigid slab, with imaginary modes and those under 50 cm⁻¹ raised to that, which understates the entropy of what is loosely bound.", "°C": [200, 300, 400], "forward": {"rev-vdW-DF2_zero_point_change_to_the_top_eV": -0.05, "rev-vdW-DF2_prefactor_over_the_top_at_300_°C_per_s": "1.6e+12", "log10_rate_constant_per_s": {"rev-vdW-DF2": [6.8, 7.8, 8.5], "r²SCAN+rVV10": [4.8, 6.1, 7.0], "optB88-vdW": [6.1, 7.2, 8.0], "RPBE": [5.1, 6.4, 7.3], "range": [2.0, 1.7, 1.5], "range_without_RPBE": [2.0, 1.7, 1.5]}}, "backward": {"rev-vdW-DF2_zero_point_change_to_the_top_eV": -0.04, "rev-vdW-DF2_prefactor_over_the_top_at_300_°C_per_s": "9.6e+12", "log10_rate_constant_per_s": {"rev-vdW-DF2": [1.6, 3.6, 5.0], "r²SCAN+rVV10": [-0.7, 1.7, 3.4], "optB88-vdW": [2.1, 4.0, 5.4], "RPBE": [1.1, 3.2, 4.7], "range": [2.8, 2.3, 2.0], "range_without_RPBE": [2.8, 2.3, 2.0]}}}, "in_rev-vdW-DF2": {"apart": {"SiCl2N(CH3)2*": "Si to 1 Si; Cl to 1 Zr", "N(CH3)2*": "N to 1 Si and 1 Zr", "SiCl2*": "Si to 2 Si and 1 Zr"}, "along_the_path": {"before": {"eV_against_the_top_on_the_structures_mesh": -0.41, "parting_N5–Si10_Å": 1.96, "bonded": "N to 1 Si; Si to 1 Si and 1 Zr"}, "top": {"eV_against_the_top_on_the_structures_mesh": 0.0, "parting_N5–Si10_Å": 2.77, "bonded": "N to 1 Si; Si to 1 Si and 1 Zr"}, "after": {"eV_against_the_top_on_the_structures_mesh": -0.95, "parting_N5–Si10_Å": 4.47, "bonded": "N to 1 Si and 1 Zr; Si to 2 Si and 2 Zr; Cl to 1 Zr"}}, "at_the_top": {"bonds_to_the_slab_Å": {"N5–Si(s)": [1.81], "Si10–Zr(s)": [2.66], "Si10–Si(s)": [2.7]}, "own_bonds_Å": {"C1–N5": 1.47, "N5–C6": 1.47, "Si10–Cl11": 2.11, "Si10–Cl12": 2.13}, "bader_charge_e": -0.93, "bader_charges_e": {"C1": 0.3, "N5": -1.36, "C6": 0.31, "Si10": 1.22, "Cl11": -0.73, "Cl12": -0.72}, "work_function_eV": {"clean": 4.95, "with_it": 4.73}, "d_band_centre_of_the_bonded_atoms_when_clean_eV": 1.29, "largest_move_of_a_slab_atom_Å": 0.15, "wavenumbers_cm-1": "141i 53 58 65 87 113 134 136 159 201 225 251 260 297 311 440 480 512 905 1023 1064 1112 1126 1208 1381 1404 1406 1422 1430 1449 2830 2871 2939 2945 2979 2988", "structure_Å": "C1 0.00 0.00 1.96; H2 0.29 0.11 3.02; H3 0.23 0.94 1.45; H4 -1.10 -0.17 1.93; N5 0.75 -1.11 1.36; C6 0.56 -2.35 2.12; H7 1.20 -3.15 1.71; H8 -0.49 -2.70 2.10; H9 0.85 -2.18 3.17; Si10 3.45 -0.49 1.34; Cl11 3.26 1.14 2.66; Cl12 3.87 -1.96 2.81; Si(s) 0.74 -1.27 -0.44; Zr(s) 3.38 -0.80 -1.30; Si(s) 5.83 -0.22 0.09"}}, "run_times": ["a search for a fragment's poses with the learned potential PET-MAD (66 atoms): 560 s on 16 vCPUs (AMD EPYC).", "a search for a step's saddles with the learned potential PET-MAD (66 atoms): 779 s on 16 vCPUs (Intel Xeon).", "rev-vdW-DF2 search for a saddle and its ends in our DFT code, with the learned potential PET-MAD choosing the steps, 2 runs (66 atoms): 251 to 907 s each on 16 vCPUs (AMD EPYC, Intel Xeon).", "rev-vdW-DF2 relaxation of a slab in our DFT code (54 atoms): 18 s on 16 vCPUs (AMD EPYC).", "rev-vdW-DF2 single point on a slab in our DFT code, with a search for lower electronic states, 3 runs (54 to 66 atoms): 11 to 223 s each on 16 vCPUs (AMD EPYC, Intel Xeon).", "r²SCAN+rVV10 single point on a slab in our DFT code, with a search for lower electronic states, 2 runs (54 to 66 atoms): 64 to 105 s each on 16 vCPUs (AMD EPYC, Intel Xeon).", "optB88-vdW single point on a slab in our DFT code, with a search for lower electronic states, 2 runs (54 to 66 atoms): 50 to 51 s each on 16 vCPUs (Intel Xeon).", "RPBE single point on a slab in our DFT code, with a search for lower electronic states, 2 runs (54 to 66 atoms): 16 to 21 s each on 16 vCPUs (AMD EPYC).", "searches for saddles and their ends with a learned potential, and not DFT (66 atoms): 22 s on one shared H100.", "rev-vdW-DF2 force constants of an adsorbate by finite differences in our DFT code, 2 runs (66 atoms): 253 to 383 s each on 16 vCPUs (AMD EPYC)."]}